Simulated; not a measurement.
{"formula": "C22H14Cl2F4N6O2Zn", "space_group": "C2", "property": "relaxed structure and formation energy", "method": {"name": "r²SCAN+rVV10", "program": "dft", "known_error": "On molecular and organic crystals with hydrogen in our tests, none with a Hubbard U, it put 14 formation energies 0.1 eV per atom below their measured enthalpies, and made volumes 5% too small, on average. Its competing phases and elements may have used any of our builds. Put on one zero, their energies agreed within 0.13 meV per atom in nine of ten, but about one magnetic run in fifty ended in another state."}, "notes": ["The hull is built from a list of measured and predicted phases of these elements, in the same method. Most of those were relaxed by a learned potential and then loosely by DFT, which in a few left the potential's cell as it was.", "The formation energy leaves out zero-point energy, which matters with so much hydrogen, and in our tests those of compounds rich in N–H bonds lay 0.06 to 0.19 eV per atom below their measured enthalpies.", "The cohesive energy is relative to free atoms, and not to free molecules.", "An organic compound can lie far above the hull and still keep, since its bonds change only over high barriers.", "The groups are judged by their atoms' distances, and leave out bonds to metals.", "A label such as C1 counts that element's sites, in the structure's order.", "Our list of phases has no other structure of this formula, so none was compared.", "In a crystal of molecules, the gap in r²SCAN+rVV10 was typically 35 to 45% narrower than by G₀W₀ in our tests."], "structure": {"cell": {"a": 12.998, "b": 5.212, "c": 16.383, "beta": 99.52}, "sites": [["Zn", "2a", 0, -0.0378, 0], ["C", "4c", 0.087, 0.5049, 0.1957], ["C", "4c", 0.0914, 0.3112, 0.1384], ["C", "4c", 0.088, 0.2992, 0.8867], ["C", "4c", 0.0906, 0.4983, 0.8305], ["C", "4c", 0.1092, 0.6726, 0.6012], ["C", "4c", 0.1564, 0.8674, 0.5635], ["C", "4c", 0.1635, 0.4809, 0.6484], ["C", "4c", 0.1848, 0.6262, 0.2408], ["C", "4c", 0.18, 0.1834, 0.3786], ["C", "4c", 0.2276, 0.9884, 0.3395], ["C", "4c", 0.2351, 0.3702, 0.4265], ["O", "4c", 0.228, 0.0571, 0.7684], ["N", "4c", -0.0028, 0.2097, 0.9023], ["N", "4c", 0.0039, 0.5995, 0.7896], ["N", "4c", 0.1618, 0.8197, 0.2908], ["H", "4c", 0.0839, 0.8424, 0.2901], ["H", "4c", 0.1096, 1.0117, 0.5272], ["H", "4c", 0.1232, 0.3316, 0.6761], ["H", "4c", 0.1644, 0.2406, 0.1235], ["H", "4c", 0.1587, 0.2138, 0.9198], ["H", "4c", 0.164, 0.5785, 0.8194], ["H", "4c", 0.1936, 0.5168, 0.4547], ["Cl", "4c", 0.1523, 0.7705, 0.0189], ["F", "4c", 0.004, 0.6685, 0.5911], ["F", "4c", 0.0743, 0.1846, 0.3673]], "relaxed_in": "r²SCAN+rVV10", "before_relaxation": {"source": "a measured one from the Crystallography Open Database", "space_group": "C2", "cell": {"a": 13.349, "b": 5.365, "c": 17.035, "beta": 101.02}, "sites": [["Zn", "2a", 0, 0, 0], ["C", "4c", 0.0789, 0.5269, 0.1927], ["C", "4c", 0.0835, 0.3429, 0.1372], ["C", "4c", 0.0894, 0.3279, 0.8947], ["C", "4c", 0.0945, 0.5159, 0.8363], ["C", "4c", 0.1182, 0.6569, 0.6032], ["C", "4c", 0.1629, 0.8319, 0.5655], ["C", "4c", 0.1745, 0.4809, 0.6528], ["C", "4c", 0.176, 0.6419, 0.2389], ["C", "4c", 0.1773, 0.1699, 0.3764], ["C", "4c", 0.219, 0.9809, 0.3368], ["C", "4c", 0.2356, 0.3469, 0.4236], ["O", "4c", 0.2424, 0.0763, 0.7687], ["N", "4c", 0.0041, 0.2467, 0.9058], ["N", "4c", 0.0082, 0.6189, 0.7939], ["N", "4c", 0.1542, 0.8229, 0.2885], ["H", "4c", 0.0905, 0.8403, 0.29], ["H", "4c", 0.1228, 0.9441, 0.5314], ["H", "4c", 0.1416, 0.3626, 0.6789], ["H", "4c", 0.1464, 0.2846, 0.1291], ["H", "4c", 0.1493, 0.2642, 0.9249], ["H", "4c", 0.1577, 0.5678, 0.8272], ["H", "4c", 0.2046, 0.4747, 0.4473], ["Cl", "4c", 0.1495, 0.8159, 0.0255], ["F", "4c", 0.0151, 0.6526, 0.5955], ["F", "4c", 0.074, 0.1719, 0.3657]]}}, "values": {"formation_energy_eV_per_atom": -0.311, "energy_above_hull_meV_per_atom": 293, "cohesive_energy_eV_per_atom": 5.11, "band_gap_eV": 2.48, "gap_is_direct": false, "least_direct_gap_eV": 2.5, "density_g_per_cm3": 1.84, "volume_Å3_per_atom": 10.73, "magnetic_order": "none", "covalent_groups_of_non_metals_per_formula_unit": {"C11H7F2N3O": 2}, "dimensions_of_bonding": 0, "is_polar": true, "nearest_neighbours_Å": {"N–H": 1.02, "C–H": 1.08, "C–O": 1.22, "C–N": 1.32, "C–F": 1.35, "Zn–N": 2.05, "Zn–Cl": 2.19}, "neighbours": {"Zn": "2 N at 2.05 Å and 2 Cl at 2.19 Å [ZnN₂Cl₂ tetrahedron, angles 102 to 126°]", "C1 and C10": "1 N at 1.34 to 1.38 Å and 2 C at 1.39 to 1.50 Å", "C2, C3 and C4": "1 H at 1.08 Å, 1 N at 1.32 to 1.34 Å and 1 C at 1.39 Å (N–C–C 120 to 121°)", "C5 and C9": "1 F at 1.35 Å and 2 C at 1.38 to 1.40 Å", "C6, C7 and C11": "1 H at 1.08 Å and 2 C at 1.38 to 1.40 Å (C–C–C 118 to 119°)", "C8": "1 O at 1.22 Å, 1 N at 1.36 Å and 1 C at 1.50 Å", "O": "1 C at 1.22 Å", "N1": "2 C at 1.33 and 1.34 Å (119° apart) and 1 Zn at 2.05 Å", "N2": "2 C at 1.32 and 1.34 Å (118° apart)", "N3": "1 H at 1.02 Å and 2 C at 1.36 and 1.38 Å (C–N–C 130°)", "H1": "1 N at 1.02 Å, facing 1 N at 2.03 Å (N–H···N 113°)", "H2, H3, H4, H5, H6 and H7": "1 C at 1.08 Å", "Cl": "1 Zn at 2.19 Å", "F1 and F2": "1 C at 1.35 Å"}, "lowest_mixture_of_other_formulas": [{"formula": "C", "share_of_atoms": 0.412}, {"formula": "NH4Cl", "space_group": "P-43m", "share_of_atoms": 0.235, "formation_energy_eV_per_atom": -0.706, "structure_is_from": "the Materials Project"}, {"formula": "NH4HF2", "space_group": "Pmna", "share_of_atoms": 0.105, "formation_energy_eV_per_atom": -1.183, "structure_is_from": "the Materials Project"}, {"formula": "(NH4)2ZnF4", "space_group": "P2_1/c", "share_of_atoms": 0.098, "formation_energy_eV_per_atom": -1.304, "structure_is_by_analogy": true}, {"formula": "CO2", "space_group": "Pa-3", "share_of_atoms": 0.059, "formation_energy_eV_per_atom": -1.384, "structure_is_from": "the Materials Project"}, {"formula": "N2", "space_group": "P4_2/mnm", "share_of_atoms": 0.052, "formation_energy_eV_per_atom": -0.047, "structure_is_from": "the Materials Project"}, {"formula": "ZnF2", "space_group": "P4_2/mnm", "share_of_atoms": 0.039, "formation_energy_eV_per_atom": -2.619, "structure_is_from": "the Materials Project"}], "energy_above_that_mixture_meV_per_atom": 293}, "measured": ["Measured at 298 K: a = 13.349 Å, b = 5.365 Å, c = 17.035 Å and β = 101.02° (Khavasi and Rahimi, CrystEngComm, 2019; COD 7232525). The relaxed volume is 8.6% smaller. In the measured cell, the relaxed fractional coordinates put every atom but H within 0.25 Å of its measured place, and every H within 0.44 Å. A measured place of H is often rough, above all where it was found with X-rays, which hardly see H and put it too near the atom that it is bonded to. One C atom's nearest O in the measured crystal lies at 1.18 Å, and in the relaxed one those two lie 1.22 Å apart. Either the calculation or the measurement may be at fault, since published coordinates are often much less sure than the cell."], "notes_on_the_results": {"notes": ["DFT reaches this structure both by itself and after a learned potential has taken the relaxation's first steps. No distortion of lower symmetry was looked for, except any that an order of spins or orbitals brings, so the crystal may be unstable against one.", "Its volume ends 9% smaller than in the measured structure from which it began. The calculation leaves out thermal and zero-point expansion.", "The strongest bonds, judged by their lengths, form separate ZnC₂₂O₂N₆H₁₄Cl₂F₄ groups, and the shortest contact between those is H–H at 2.42 Å. Between atoms other than H it is F–F at 2.84 Å.", "The formation energy is relative to hcp Zn, graphite, O₂ molecules, N₂ molecules, H₂ molecules, Cl₂ molecules and F₂ molecules.", "No moments survive from a start with parallel spins.", "The band gap is indirect, from a point near k = (0.03, 0.37, −0.11) to Γ. The least direct gap lies at a point near k = (0.31, 0.37, −0.22). Here k is in the reciprocal axes of the conventional cell."]}, "run_times": {"relaxation_and_ground_state": ["The learned potential PET-MAD, first guess at the structure, which DFT may not use (51 atoms): 26 s on 4 vCPUs (Intel Xeon).", "r²SCAN+rVV10 single point, 2 runs (51 atoms, 25 k-points, spin-polarised): 21 s each on 16 vCPUs (AMD EPYC).", "r²SCAN+rVV10 relaxation, 5 runs (51 atoms): from 13 s (25 k-points, 2 steps) to 49 s (25 k-points, 14 steps) on 16 vCPUs, summing to 2.3 min.", "r²SCAN+rVV10 single point with band energies, 2 runs (51 atoms, 25 k-points): 32 s (bands at 29 k-points) and 33 s (bands at 64 k-points) on 16 vCPUs.", "Together these used 67 vCPU-minutes."]}}